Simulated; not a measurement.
{"formula": "Cu3(TeO3)Cl3", "space_group": "P-1", "property": "Bader charges", "method": {"name": "r²SCAN+U (U = 3 eV on Cu), with Bader's analysis of the density", "program": "our DFT code", "known_error": "In our tests on over 100 crystals, our DFT code's and VASP's mean charges of an element differed by 0.01 e in the median, and by about 0.3 e at most, in perchlorates, where our DFT code's match a calculation with all the electrons."}, "notes": ["Sites are numbered by element in the order of the structure's list, and are given only where an element's atoms differ by 0.05 e or more.", "A Bader charge is not an oxidation state: in a salt it's usually smaller, and in an alloy it also counts how the atoms share the space.", "Our own script averages the atoms' charges, and gives any maximum of the density on a bond between two like atoms of a non-metal or metalloid to those atoms.", "The values leave out spin–orbit coupling.", "The remaining notes are on the crystal's structure and ground state.", "In our tests on ten oxides and oxychlorides of divalent Cu, the gap in r²SCAN with a U missed measured ones by 0.4 eV on average, and was from 1.0 too narrow to 0.4 too wide.", "r²SCAN+U can choose the wrong magnetic order, or give one to a crystal that really has none."], "values": {"mean_charges_e": {"Cu": 1.01, "O": -1.18, "Te": 2.37, "Cl": -0.62}, "charges_of_unlike_sites_e": {"Cu1": 1.19, "Cu2": 0.64, "Cu3": 1.2, "Cl1": -0.59, "Cl2": -0.6, "Cl3": -0.67}, "mean_basin_volumes_Å3": {"Cu": 12.0, "O": 13.1, "Te": 18.9, "Cl": 26.9}}, "structure": {"cell": {"a": 6.254, "b": 6.246, "c": 9.485, "alpha": 81.67, "beta": 74.48, "gamma": 79.97}, "sites": [["Cu", "2i", 0.0311, 0.3843, 0.3638], ["Cu", "2i", 0.1578, 0.3734, 0.9037], ["Cu", "2i", 0.3134, 0.9548, 0.6387], ["O", "2i", 0.0067, 0.905, 0.6641], ["O", "2i", 0.0726, 0.6609, 0.4187], ["O", "2i", 0.3811, 0.9699, 0.4209], ["Te", "2i", 0.2429, 0.8691, 0.2932], ["Cl", "2i", 0.211, 0.4638, 0.1195], ["Cl", "2i", 0.261, 1.0041, 0.8793], ["Cl", "2i", 0.3847, 0.5189, 0.6886]], "relaxed_in": "r²SCAN+U (U = 3 eV on Cu)", "starting_structure": "a calculated one from the Open Quantum Materials Database"}, "ground_state": {"method": "r²SCAN+U", "program": "our DFT code", "energy_above_hull_meV_per_atom": 0, "magnetic_order": "antiferromagnetic"}, "run_times": {"this_property": ["Our DFT code, r²SCAN+U single point with Bader charges (40 atoms, 60 k-points, spin-polarised): 2.9 min on 16 vCPUs (Intel Xeon)."]}}